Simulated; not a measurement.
{"series": "Permittivity and gap: perovskite SrMO₃ with 1 In for M and 1 interstitial H in 8 formula units, in the lowest arrangement found, stress-free", "what_changes": "M", "about": "These values are gathered from the members' own records, and the series may have further members that aren't given here. A pair of members is compared in the methods that have both. The methods disagree on it if two put it in opposite orders, each by more than any stated margin, and it's otherwise too close to tell if one is within that margin. Signs are counted likewise. A percentage is null where the mean size is within the margin. Agreement between methods doesn't show that they're right.", "quantities": [{"quantity": "1000 over the mean static permittivity", "methods_and_checks": [{"for": ["Hf", "Zr"], "about": "DFT in VASP at 0 K, in small ordered cells, from structures that the learned potential PET-MAD proposed. Each functional has its own relaxations. A ferroelectric cell's permittivity is that of one frozen domain. So a dopant or strain that makes it more polar can lower it here, and yet raise it at room temperature, by bringing the Curie point nearer. No such permittivity has a check against measurements. Of the checks against measurements that bear on such cells, r²SCAN+rVV10 passed 2 and missed 1, as the members' records say. It missed the check of changes with doping and alloying. A doped cell is one arrangement in one shape of cell, either of which can decide the sign of a change."}, {"for": ["Ti"], "about": "DFT in VASP at 0 K, in small ordered cells, from structures that the learned potential PET-MAD proposed. Each functional has its own relaxations. A ferroelectric cell's permittivity is that of one frozen domain. So a dopant or strain that makes it more polar can lower it here, and yet raise it at room temperature, by bringing the Curie point nearer. No such permittivity has a check against measurements. Of the checks against measurements that bear on such cells, r²SCAN+rVV10 passed 2 and missed 3, as the members' records say. It missed the check of changes with doping and alloying. A doped cell is one arrangement in one shape of cell, either of which can decide the sign of a change. Undoped SrTiO₃ is slightly ferroelectric here in r²SCAN+rVV10 and PBEsol, but not in the LDA, so a change that undoes this can raise its permittivity. The real crystal isn't polar even when cold, because of its ions' quantum motion, which is left out here."}], "members": [{"member": "Hf", "note": "By formal charges, its ions' shifts give a polarisation in µC/cm² of 1.9 in r²SCAN+rVV10, 2.1 in PBEsol and 2.3 in the LDA.", "r²SCAN+rVV10": 39.6, "PBEsol": 36.4, "LDA": 39.2}, {"member": "Ti", "note": "By formal charges, its ions' shifts give a polarisation in µC/cm² of 15.6 in r²SCAN+rVV10, 16.4 in PBEsol and 13 in the LDA. Its own record lists a doubt.", "r²SCAN+rVV10": 11.6, "PBEsol": 10.1, "LDA": 12.7}, {"member": "Zr", "note": "By formal charges, its ions' shifts give a polarisation in µC/cm² of 2 in r²SCAN+rVV10, 2.1 in PBEsol and 2.2 in the LDA. Its own record lists a doubt.", "r²SCAN+rVV10": 32.9, "PBEsol": 30.1, "LDA": 34.0}], "agreement": {"margin": 0.5, "all methods": {"on_each_member's_sign": {"agree": 3, "disagree": 0}, "on_each_pair's_order": {"agree": 3, "disagree": 0}}, "PBEsol against r²SCAN+rVV10": {"on_each_member's_sign": {"agree": 3, "disagree": 0}, "on_each_pair's_order": {"agree": 3, "disagree": 0}, "mean_difference": -2.5, "mean_absolute_difference_as_percent_of_the_mean_size": 8.9, "mean_absolute_difference_in_changes_between_members_as_percent_of_their_mean_size": 6.1}, "LDA against r²SCAN+rVV10": {"on_each_member's_sign": {"agree": 3, "disagree": 0}, "on_each_pair's_order": {"agree": 3, "disagree": 0}, "mean_difference": 0.6, "mean_absolute_difference_as_percent_of_the_mean_size": 3.1, "mean_absolute_difference_in_changes_between_members_as_percent_of_their_mean_size": 5.4}}}, {"quantity": "the permittivity between fields of ±1 MV/cm along the most polarisable axis", "methods_and_checks": [{"for": ["Hf", "Zr"], "about": "DFT in VASP at 0 K, in small ordered cells, from structures that the learned potential PET-MAD proposed. Each functional has its own relaxations. For such cells it has no check against measurements. A doped cell is one arrangement in one shape of cell, either of which can decide the sign of a change."}, {"for": ["Ti"], "about": "DFT in VASP at 0 K, in small ordered cells, from structures that the learned potential PET-MAD proposed. Each functional has its own relaxations. Of the checks against measurements that bear on such cells, r²SCAN+rVV10 passed none and missed 1, as the members' records say. A doped cell is one arrangement in one shape of cell, either of which can decide the sign of a change."}], "members": [{"member": "Hf", "r²SCAN+rVV10": 28.3, "PBEsol": 31.9, "LDA": 29.5}, {"member": "Ti", "note": "Its own record lists a doubt.", "r²SCAN+rVV10": 98.6, "PBEsol": 109.0, "LDA": 89.4}, {"member": "Zr", "note": "Its own record lists a doubt.", "r²SCAN+rVV10": 35.3, "PBEsol": 39.9, "LDA": 34.9}], "agreement": {"margin": 2.7, "all methods": {"on_each_member's_sign": {"agree": 3, "disagree": 0}, "on_each_pair's_order": {"agree": 3, "disagree": 0}}, "PBEsol against r²SCAN+rVV10": {"on_each_member's_sign": {"agree": 3, "disagree": 0}, "on_each_pair's_order": {"agree": 3, "disagree": 0}, "mean_difference": 6.2, "mean_absolute_difference_as_percent_of_the_mean_size": 11.5, "mean_absolute_difference_in_changes_between_members_as_percent_of_their_mean_size": 9.7}, "LDA against r²SCAN+rVV10": {"on_each_member's_sign": {"agree": 3, "disagree": 0}, "on_each_pair's_order": {"agree": 3, "disagree": 0}, "mean_difference": -2.8, "mean_absolute_difference_as_percent_of_the_mean_size": 6.7, "mean_absolute_difference_in_changes_between_members_as_percent_of_their_mean_size": 14.8}}}, {"quantity": "the gap, in eV", "methods_and_checks": ["DFT in VASP at 0 K, in small ordered cells, from structures that the learned potential PET-MAD proposed. Each functional has its own relaxations, but for the hybrids and any G₀W₀, which are on the r²SCAN+rVV10 structures. Of the checks against measurements that bear on such cells, HSE06 passed 1 and missed none, as the members' records say. A doped cell is one arrangement in one shape of cell, either of which can decide the sign of a change."], "members": [{"member": "Hf", "r²SCAN+rVV10": 4.54, "PBEsol": 4.01, "LDA": 3.96, "HSE06": 5.59, "dielectric-dependent hybrid": 6.15}, {"member": "Ti", "note": "Its own record lists a doubt.", "r²SCAN+rVV10": 2.43, "PBEsol": 2.05, "LDA": 2.0, "HSE06": 3.57, "dielectric-dependent hybrid": 3.68}, {"member": "Zr", "note": "Its own record lists a doubt.", "r²SCAN+rVV10": 4.07, "PBEsol": 3.56, "LDA": 3.57, "HSE06": 5.11, "dielectric-dependent hybrid": 5.58}], "agreement": {"margin": 0.02, "all methods": {"on_each_member's_sign": {"agree": 3, "disagree": 0}, "on_each_pair's_order": {"agree": 3, "disagree": 0}}, "PBEsol against r²SCAN+rVV10": {"on_each_member's_sign": {"agree": 3, "disagree": 0}, "on_each_pair's_order": {"agree": 3, "disagree": 0}, "mean_difference": -0.473, "mean_absolute_difference_as_percent_of_the_mean_size": 12.9, "mean_absolute_difference_in_changes_between_members_as_percent_of_their_mean_size": 7.1}, "LDA against r²SCAN+rVV10": {"on_each_member's_sign": {"agree": 3, "disagree": 0}, "on_each_pair's_order": {"agree": 3, "disagree": 0}, "mean_difference": -0.503, "mean_absolute_difference_as_percent_of_the_mean_size": 13.7, "mean_absolute_difference_in_changes_between_members_as_percent_of_their_mean_size": 7.1}, "HSE06 against r²SCAN+rVV10": {"on_each_member's_sign": {"agree": 3, "disagree": 0}, "on_each_pair's_order": {"agree": 3, "disagree": 0}, "mean_difference": 1.08, "mean_absolute_difference_as_percent_of_the_mean_size": 29.3, "mean_absolute_difference_in_changes_between_members_as_percent_of_their_mean_size": 4.7}, "dielectric-dependent hybrid against r²SCAN+rVV10": {"on_each_member's_sign": {"agree": 3, "disagree": 0}, "on_each_pair's_order": {"agree": 3, "disagree": 0}, "mean_difference": 1.46, "mean_absolute_difference_as_percent_of_the_mean_size": 39.6, "mean_absolute_difference_in_changes_between_members_as_percent_of_their_mean_size": 17.1}}}]}